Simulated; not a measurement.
{"formula": "CdO", "space_group": "Fm-3m", "property": "barrier to an ion's migration", "of": {"ion": "Cd", "charge": 2, "mechanism": "interstitial", "path": "the easiest"}, "method": {"name": "r²SCAN in a supercell, on paths from nudged elastic bands in the learned potential PET-MAD", "program": "The DFT code, with UPET 0.3.1 and ASE 3.30 for the paths", "known_error": "For insulators' own interstitials we have compared only four barriers with measurements, and plain r²SCAN was 0.2 to 0.4 eV too low for F in three fluorites, and 0.06 for Ag in AgBr."}, "notes": ["The barrier is the least energy, above the lowest form of one isolated interstitial, at which the hops that were found join into an endless path. The energy to make the interstitial, its binding to other defects, and zero-point motion are left out.", "The potential's own values, the hops' lengths and the size corrections come from structures that the learned potential PET-MAD relaxed and DFT didn't. The potential was trained on r²SCAN, and has no notion of charge.", "Each energy has its own size correction, for the strain between the defect and its periodic copies, which the potential finds in a cell of 324 atoms.", "Fixed settings of the search for hops, unless a run says otherwise: BFGS relaxes the defect's forms to 0.015 eV/Å or for 150 steps, whichever comes first. A band starts with 5 to 9 images between its ends, and has springs of 1 eV/Å² and the improved tangent. FIRE moves it to 0.3 eV/Å or for 25 steps, and then, with its top image climbing and looser limits for the others, to 0.04 eV/Å or for 80 steps. A band that passes a resting place is split there. A top image that hasn't settled is then moved on its own, by BFGS. A hop is given up if its ends relax to other places, if over 0.12 eV/Å is left on its top image, or if an atom jumps over 2.2 Å between images. In a larger cell BFGS relaxes each form and saddle to 0.01 eV/Å or for 110 steps, with a saddle kept from moving along its band. Any band still running 120 minutes into the search is stopped, and so is any relaxation at 180 minutes.", "Fixed settings of DFT's correction of a hop: it takes up to 10 quasi-Newton steps, which start from the potential's force constants and move no atom over 0.2 Å. They end once the next is predicted to change the energy by under 0.02 eV, or 0.06 after the last that is allowed, and that change is added. A saddle whose first forces reach 0.15 eV/Å (rms) is also tested by a step off it, if any step is left.", "The remaining notes are on the crystal's structure and ground state.", "The gap of an oxide of Zn, Cd, In or tetravalent Sn in r²SCAN is often half the real one."], "caution": "Some of these results are doubtful; see the notes after them.", "values": {"barrier_eV": 0.03, "path_crosses_the_crystal": "in all three directions", "hops_calculated_in_DFT": [{"between": "form B and form A", "length_Å": 1.25, "direction": "along ⟨111⟩", "saddle_above_the_lowest_form_eV": 0.03}], "energy_above_the_lowest_form_eV": {"form B": 0.0, "form A": 0.03}, "size_correction_in_the_barrier_eV": 0.0, "by_the_learned_potential_alone": {"barrier_eV": 0.06, "energies_along_the_limiting_hop_without_size_correction_eV": [0.03, 0.03, 0.03, 0.02, 0.01, 0.0, 0.0]}}, "structure": {"cell": {"a": 4.706}, "sites": [["Cd", "4a", 0, 0, 0], ["O", "4b", 0.5, 0.5, 0.5]], "relaxed_in": "r²SCAN", "starting_structure": "a measured one from the Crystallography Open Database"}, "ground_state": {"method": "r²SCAN", "program": "dft", "energy_above_hull_meV_per_atom": 0, "magnetic_order": "none"}, "notes_on_the_results": {"notes": ["The supercell has 54 atoms and repeats every 10.0 Å, with the crystal's lattice held. The interstitial is made by adding Cd²⁺, against a uniform background charge, so no polaron goes with it. The crystal's gap is too narrow to tell whether the interstitial keeps that charge, or passes some of it to the bands.", "As the potential relaxes it, without DFT, the interstitial can rest in several forms. Form A is at (0.25, 0.25, 0.25), with 4 O at 2.14 Å and 4 Cd at 2.53 Å. Form B, which is 0.06 eV lower, is a pair of Cd atoms 2.51 Å apart, in place of one on a site of Cd.", "The limiting hop runs uphill nearly all the way, so the barrier is the interstitial's own energy at its upper end, from which it has next to no barrier against falling back. For the lowest interstitial, the limiting saddle and the other form, DFT's energy is that of a structure which the potential relaxed and DFT didn't, since DFT's forces on it were already small.", "In the potential the limiting hop only rises, with no saddle, so its top is the interstitial at its upper end.", "On the potential's interstitial and saddle, r²SCAN found forces of 0.06 eV/Å (rms), so small that the energy to be gained by relaxing was only estimated.", "In the supercell the potential has 0.03 eV for the saddle that limits its own easiest path, and on the same structures, with no atom moved, a second potential, PET-OMat, has 0.08 eV.", "The search follows a limited number of forms and hops, and can miss a lower path. Of 2 candidate hops, 1 was followed to a saddle.", "The remaining notes are on the crystal's structure and ground state.", "Learned potentials relaxed some other structures of this formula and put them higher, and DFT didn't calculate them, so one may still be lower."]}, "run_times": {"this_property": ["The learned potential PET-MAD, relaxations and nudged elastic bands for an interstitial's hops (55 atoms, at least 1 path, minima and saddles relaxed again with 325 atoms): 76 s on 16 vCPUs (AMD EPYC).", "The learned potential PET-MAD, finite-difference Hessian to precondition DFT's steps, 3 runs (55 atoms): 40 to 43 s each on 4 vCPUs (AMD EPYC), summing to 2.1 min.", "r²SCAN single point, 3 runs (55 atoms, 5×5×5 k-mesh, charged cell): 34 s to 4.0 min each on 16 vCPUs, summing to 7.0 min.", "Together these used 2.3 vCPU-hours."]}}